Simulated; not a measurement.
{"formula": "EuInN", "space_group": "P4/nmm", "property": "magnetic ground state among collinear orders", "method": {"name": "r²SCAN", "program": "dft", "known_error": "On compounds whose moments are Eu's in our tests, it told rightly whether a magnet has a net moment or is an antiferromagnet in 40 of 65, gave a net moment to 25 of the 51 antiferromagnets, and gave moments to all 6 that have no magnetic order. Its competing phases and elements may have used any of our builds. Put on one zero, their energies agreed within 0.13 meV per atom in nine of ten, but about one magnetic run in fifty ended in another state."}, "notes": ["The moments are spins alone, and a site's is that within a sphere whose radius is about 0.4 of its atom's shortest bond.", "The polarisation is averaged over about 0.1 eV.", "Eu's filled 4f levels lie too high, and can add states of one spin at the Fermi level, so the polarisation may be far too large.", "r²SCAN puts Eu's filled 4f levels too high, which narrows the gap of a compound of divalent Eu or closes it, and its volume can be 5% too small. It also binds trivalent Eu too weakly, by about 0.6 eV for each Eu atom beyond its usual error, in our test against measurement.", "r²SCAN can choose the wrong magnetic order in a metal."], "caution": "Some of these results are doubtful; see the notes after them.", "values": {"magnetic_order": "ferromagnetic", "kind_of_order_is_decided_in_this_method": true, "net_moment_μB_per_formula_unit": 6.69, "magnetisation_T": 1.35, "site_moments_μB": {"Eu": 6.45, "N": -0.16}, "spin_polarisation_at_fermi_level_percent": 84, "list_of_orders": [{"order": "parallel spins", "energy_meV_per_magnetic_atom": 0}, {"order": "spins opposed in none of the Eu–Eu pairs at 3.57 Å, none at 5.37 Å and all at 6.26 Å", "energy_meV_per_magnetic_atom": 5.1}, {"order": "spins opposed in 1/4 of the Eu–Eu pairs at 3.57 Å, half at 5.37 Å and 3/4 at 6.26 Å", "energy_meV_per_magnetic_atom": 15.6}, {"order": "spins opposed in all of the Eu–Eu pairs at 3.57 Å, none at 5.37 Å and none at 6.26 Å", "energy_meV_per_magnetic_atom": 33}, {"order": "spins opposed in half of the Eu–Eu pairs at 3.57 Å, all at 5.37 Å and half at 6.26 Å", "energy_meV_per_magnetic_atom": 33}]}, "structure": {"origin_choice": 2, "cell": {"a": 3.798, "c": 7.992}, "sites": [["Eu", "2c", 0.25, 0.25, 0.1468], ["In", "2c", 0.25, 0.25, 0.5812], ["N", "2c", 0.25, 0.25, 0.849]], "relaxed_in": "r²SCAN", "starting_structure": "a calculated one, made by putting other elements into a structure from the Materials Project or the Crystallography Open Database and relaxing it with the learned potential PET-OMat"}, "ground_state": {"method": "r²SCAN", "program": "dft", "energy_above_hull_meV_per_atom": 0}, "notes_on_the_results": {"notes": ["By their coarse meshes of k-points, the list's energies can be several meV off.", "The pairs that N bridges at over 140° are Eu–N–Eu at 5.37 Å (179°).", "This is the lowest state found from seven collinear starts. The list's distances and energies, per Eu, are from rougher runs with fewer k-points, on the structure relaxed from parallel spins. With the two compared states relaxed and with the full k-points, the best other state lies 4.5 meV per Eu higher. The list leaves out further states, from +34 up."]}}